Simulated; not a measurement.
{"formula": "K3CeU3S8", "space_group": "R-3m", "property": "magnetic ground state among collinear orders", "method": {"name": "r²SCAN+rVV10", "program": "dft", "known_error": "On compounds of Ce, Yb and the actinides in our tests, it told rightly whether a magnet has a net moment or is an antiferromagnet in 29 of 41, and gave moments to 30 of 43 that have no magnetic order. Its competing phases and elements may have used any of our builds. Put on one zero, their energies agreed within 0.13 meV per atom in nine of ten, but about one magnetic run in fifty ended in another state."}, "notes": ["The moments are spins alone, and a site's is that within a sphere whose radius is about 0.4 of its atom's shortest bond.", "A label such as S1 counts that element's sites, in the structure's order.", "The values with spin–orbit coupling rest on a further run, with no atom moved and the spins started along c. All the others leave it out. A small change in Ce's spin doesn't show that the coupling matters little.", "The polarisation is averaged over about 0.1 eV.", "r²SCAN leaves the 4f electron of trivalent Ce at the Fermi level, which can make an insulator a metal. A partly filled 4f shell has several states in r²SCAN, and a calculation can end in one that is up to 0.1 eV per atom above the lowest.", "A partly filled 5f shell has several states in r²SCAN, and a calculation can end in one that is up to 0.1 eV per atom above the lowest, with another gap and another ranking of the magnetic orders.", "The moments on uranium are the spins alone, without the orbital moment, which opposes the spin and is usually as large or larger. The real moments on uranium, and their order, may be quite different, or they may vanish.", "r²SCAN+rVV10 can give a metal moments that are too large, or that the real one lacks, and can choose the wrong order.", "The moment on Ce is the spin alone, without the orbital moment, which opposes the spin and is usually larger."], "caution": "Some of these results are doubtful; see the notes after them.", "values": {"magnetic_order": "ferromagnetic", "kind_of_order_is_decided_in_this_method": false, "net_moment_μB_per_formula_unit": 9.0, "magnetisation_T": 0.24, "site_moments_μB": {"Ce": 0.99, "U": [2.38, 2.35], "S1": -0.04, "S2": -0.04}, "spin_polarisation_at_fermi_level_percent": 100, "whole_band_gap_of_the_insulating_spin_eV": 3.06, "with_spin_orbit": {"sizes_of_spin_moments_μB": {"Ce": 0.98, "U": 2.22}, "net_spin_moment_μB_per_formula_unit": 8.65}, "without_it_on_the_same_k_points": {"sizes_of_spin_moments_μB": {"Ce": 0.95, "U": 2.36}, "net_spin_moment_μB_per_formula_unit": 9.0}, "list_of_orders_from_another_structure_or_filling": [{"order": "spins opposed in none of the U–U pairs at 4.11 Å, none at 7.13 Å and all of the Ce–U pairs at 7.68 Å", "energy_meV_per_magnetic_atom": -1.6}, {"order": "parallel spins", "energy_meV_per_magnetic_atom": 0}, {"order": "spins opposed in 2/3 of the U–U pairs at 4.11 Å, 2/3 at 7.13 Å and 1/3 of the Ce–U pairs at 7.68 Å", "energy_meV_per_magnetic_atom": 2.8}]}, "structure": {"cell": {"a": 8.232, "c": 21.885}, "sites": [["K", "9d", 0.5, 0, 0.5], ["Ce", "3a", 0, 0, 0], ["U", "9e", 0.5, 0, 0], ["S", "6c", 0, 0, 0.2648], ["S", "18h", 0.1634, 0.8366, 0.5988]], "relaxed_in": "r²SCAN+rVV10", "starting_structure": "a calculated one from the Alexandria database"}, "ground_state": {"method": "r²SCAN+rVV10", "program": "dft", "energy_above_hull_meV_per_atom": 35}, "notes_on_the_results": {"notes": ["By their coarse meshes of k-points, the list's energies can be several meV off.", "The runs in the list of orders had another structure, spin state or filling of the orbitals than the ground state, so their energies don't measure the coupling of its spins.", "The magnetic order is undecided, since an order that lay near or below parallel spins in rougher runs has no final run on this structure. The values are for the lowest that has one.", "This is the lowest state found from seven collinear starts. The list's distances and energies, per Ce or U atom, are from rougher runs with fewer k-points, on the structure to which parallel spins first relaxed. With the two compared states relaxed and with the full k-points, the best other state (spins opposed in 2/3 of the U–U pairs at 4.11 Å, 2/3 at 7.13 Å and 1/3 of Ce–U at 7.68 Å) lies 37 meV per Ce or U atom higher. The list leaves out further states, from +10.5 up.", "Parallel spins gain 53 meV per Ce or U atom by a distortion that changes the crystal's symmetry, to which an opposed order led. Much of that gain may come from another filling of the f orbitals, and not from the atoms' moves.", "A distortion to a lower symmetry strains the crystal by up to 0.2%, which is averaged out in the structure that is given.", "Another order, which lay 1.6 meV per Ce or U atom below parallel spins in the rougher runs, has no final run on this state's structure. So their lead may be smaller.", "It is a half-metal, with its gap in the minority spin. r²SCAN puts the filled 5f levels of uranium too high and the empty ones too low, which can close a gap, and then makes its magnetic order and spin polarisation unreliable."]}}